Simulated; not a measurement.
{"formula": "SrHf4Se8", "space_group": "R-3m", "property": "relaxed structure and formation energy", "method": {"name": "r²SCAN+rVV10", "program": "dft"}, "notes": ["A learned potential took the relaxation's first steps, and DFT finished it. No distortion of lower symmetry was looked for, except any that an order of spins or orbitals brings, so the crystal may be unstable against one.", "The values with spin–orbit coupling rest on a further run, with no atom moved. All the others leave it out.", "The hull is built from a list of measured and predicted phases of these elements, in the same method. Most of those were relaxed by a learned potential and then loosely by DFT, which in a few left the potential's cell as it was.", "In our tests the cohesive energies of 22 transition metals missed by 0.4 eV per atom on average, and a compound carries its elements' errors in proportion.", "The states at the Fermi level are averaged over about 0.1 eV.", "A label such as Hf1 counts that element's sites, in the structure's order.", "The formation energy is relative to fcc Sr (ferromagnetic in r²SCAN+rVV10, unlike the real metal; the moments lower that metal by about 8 meV per Sr atom), hcp Hf and trigonal Se.", "Our list of phases has no other structure of this formula, so none was compared."], "structure": {"cell": {"a": 7.487, "c": 21.819}, "sites": [["Sr", "3a", 0, 0, 0], ["Hf", "3b", 0, 0, 0.5], ["Hf", "9d", 0.5, 0, 0.5], ["Se", "6c", 0, 0, 0.2388], ["Se", "18h", 0.1635, 0.8365, 0.5729]], "relaxed_in": "r²SCAN+rVV10", "before_relaxation": {"source": "a calculated one from the Alexandria database", "space_group": "R-3m", "cell": {"a": 7.508, "c": 22.524}, "sites": [["Sr", "3a", 0, 0, 0], ["Hf", "3b", 0, 0, 0.5], ["Hf", "9d", 0.5, 0, 0.5], ["Se", "6c", 0, 0, 0.237], ["Se", "18h", 0.1641, 0.8359, 0.5716]]}}, "values": {"formation_energy_eV_per_atom": -1.64, "energy_above_hull_meV_per_atom": 8, "cohesive_energy_eV_per_atom": 5.51, "band_gap_eV": 0.0, "states_at_fermi_level_per_eV_per_atom": 0.32, "unenhanced_sommerfeld_coefficient_mJ_per_K2_per_mol_of_atoms": 0.74, "density_g_per_cm3": 6.74, "volume_Å3_per_atom": 27.16, "magnetic_order": "none", "formation_energy_with_spin_orbit_eV_per_atom": -1.637, "band_gap_with_spin_orbit_eV": 0.0, "states_at_fermi_level_with_spin_orbit_per_eV_per_atom": 0.32, "dimensions_of_bonding": 3, "is_polar": false, "nearest_neighbours_Å": {"Hf–Se": 2.65, "Sr–Se": 3.01}, "neighbours": {"Sr": "6 Se at 3.01 Å [SrSe₆ octahedron, angles 79 to 101°]", "Hf1": "6 Se at 2.65 Å [HfSe₆ octahedron]", "Hf2": "6 Se (2 at 2.67 and 4 at 2.70 Å) [HfSe₆ octahedron]", "Se1": "3 Hf at 2.67 Å", "Se2": "3 Hf (1 at 2.65 and 2 at 2.70 Å) and 1 Sr at 3.01 Å"}, "shortest_distances_of_other_pairs_Å": {"Hf–Hf": 3.74}, "lowest_mixture_of_other_formulas": [{"formula": "HfSe2", "space_group": "P-3m1", "share_of_atoms": 0.692, "formation_energy_eV_per_atom": -1.545, "structure_is_from": "the Materials Project"}, {"formula": "HfSe", "space_group": "P-6m2", "share_of_atoms": 0.154, "formation_energy_eV_per_atom": -1.375, "structure_is_by_analogy": true}, {"formula": "SrSe", "space_group": "Fm-3m", "share_of_atoms": 0.154, "formation_energy_eV_per_atom": -2.388, "structure_is_from": "the Materials Project"}], "energy_above_that_mixture_meV_per_atom": 8}, "notes_on_the_results": {"notes": ["Through its 6 Se, Sr shares edges with 6 Hf, and corners with 6 Hf. Through its 6 Se, Hf1 shares edges with 6 Hf, and corners with 6 Sr. Through its 6 Se, Hf2 shares edges with 2 Sr and 6 Hf.", "The relaxed crystal is itself among the listed phases, one from Alexandria.", "No lower state came from starting with parallel or opposed spins. The first, coarse run had moments, which died in the relaxation."], "on_the_method": {"known_error": "On compounds with a large volume per atom in our tests, it missed measured formation enthalpies by 0.06 eV per atom and volumes by 1.7% on average. Its competing phases and elements may have used any of our builds. Put on one zero, their energies agreed within 0.13 meV per atom in nine of ten, but about one magnetic run in fifty ended in another state."}}, "run_times": {"relaxation_and_ground_state": ["The learned potential PET-MAD, first guess at the structure, which DFT may not use (13 atoms): 11 s on 4 vCPUs (Intel Xeon).", "r²SCAN+rVV10 single point, 3 runs (13 atoms): from 11 s (100 k-points, light settings) to 18 s (128 k-points, light settings) on 4 vCPUs (AMD EPYC), summing to 45 s.", "r²SCAN+rVV10 single point, 9 runs: from 8 s (13 atoms, 100 k-points, spin-polarised, light settings) to 33 s (26 atoms, 64 k-points, spin-polarised, light settings) on 16 vCPUs, summing to 2.1 min.", "r²SCAN+rVV10 relaxation, 2 runs (13 atoms, 100 k-points, spin-polarised, 5 steps): 19 to 21 s each on 16 vCPUs.", "r²SCAN+rVV10 single point with band energies (13 atoms, 162 k-points, bands at 90 k-points): 19 s on 16 vCPUs (AMD EPYC).", "r²SCAN+rVV10 single point with density of states (13 atoms, 4×4×4 k-mesh, 8×8×8 k-mesh for the density of states): 11 s on 16 vCPUs (AMD EPYC).", "r²SCAN+rVV10+SOC single point with density of states (13 atoms, 4×4×4 k-mesh, 8×8×8 k-mesh for the density of states): 42 s on 16 vCPUs (AMD EPYC).", "Together these used 67 vCPU-minutes."]}}